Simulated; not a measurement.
{"formula": "MnCo2", "space_group": "Cmcm", "property": "optical response and colour of a metal", "method": {"name": "r²SCAN", "program": "dft", "known_error": "In our tests on 21 metals, its reflectance near 633 nm missed the measured one by 4 percentage points in the median, but by 19 to 28 in copper, TiN and AuAl₂, and in an earlier test by 38 in VN."}, "notes": ["The spectrum is that of independent particles, without local fields or spin–orbit coupling. The free electrons' damping isn't calculated, but taken as 0.1 eV. The transitions between bands are smeared by 0.1 eV, and their lifetimes, which would smooth peaks and dips, are left out.", "A reflectance is a flat surface's at normal incidence, and the colour is that of its mirror reflection in daylight. They and ε are means over polarisations. The film is free-standing and has that mean ε, and the sunlight is AM1.5G. The sphere is far smaller than the wavelength, and a value for a range is a mean over photon energy. The dip is the lowest clear local minimum from 390 to 750 nm, and its place is only rough.", "These are the figures of the magnetic order that is given, and can change much with that order. The plasma energy and colour can be far off if the moments are false.", "The lowest plasmon is taken as the first energy at which ε₁ rises through zero with an ε₂ under 2, or under 5 if that zero is sharp. The strongest peak of energy loss can lie far higher. Over 8 eV ε₁ often grazes zero, so the plasmon can be many eV wide, and another zero could have counted. Its energy hasn't been tested against measurement.", "The remaining notes are on the crystal's structure and ground state.", "r²SCAN puts the magnetic metals Cr, Fe and Co too low in energy beside many of their compounds, so one that has been made can seem unstable, most of all where that element is among its competing phases.", "r²SCAN can give a metal moments that are too large, or that the real one lacks, and can choose the wrong order.", "r²SCAN's large moments on Mn made several metals' volumes over 5% too large in our tests."], "caution": "The crystal's structure or ground state is in some doubt; see the notes after the results.", "values": {"unscreened_plasma_energy_of_free_electrons_eV": 5.31, "least_unscreened_plasma_energy_over_polarisations_eV": 4.93, "polarisation_of_plasmon_and_onset": "along c", "lowest_plasmon_eV": 15.83, "interband_onset_eV": null, "reflectance_percent": {"450 nm": 51, "550 nm": 53, "633 nm": 54, "650 nm": 54}, "permittivity_at_633_nm": {"ε1": 1.2, "ε2": 21}, "dip_in_reflectance": {"wavelength_nm": 460, "reflectance_percent": 51}, "interband_ε2": {"0.5 eV": 38, "0.75 eV": 32, "1 eV": 26, "1.25 eV": 27, "1.5 eV": 23, "2 eV": 21, "3 eV": 19, "5 eV": 7.0}, "colour_CIELAB": {"L*": 78, "a*": 0, "b*": 2, "C*": 2}, "sunlight_absorbed_by_an_opaque_piece_percent": 41, "daylight_through_a_10_nm_film_percent": 22, "width_of_hyperbolic_range_eV": 0.0, "absorption_of_a_small_sphere_in_water_um2_per_um3": {"400 to 700 nm": 13, "700 to 1350 nm": 5.6}, "mean_interband_ε2_from_800_to_2500_nm": 29}, "structure": {"cell": {"a": 2.848, "b": 12.211, "c": 4.041}, "sites": [["Mn", "4c", 0, 0.0811, 0.25], ["Co", "4c", 0, 0.4108, 0.25], ["Co", "4c", 0, 0.7544, 0.25]], "relaxed_in": "r²SCAN", "starting_structure": "a calculated one from the Alexandria database"}, "ground_state": {"method": "r²SCAN", "program": "dft", "energy_above_hull_meV_per_atom": 16, "magnetic_order": "ferromagnetic"}, "notes_on_the_results": {"notes": ["The free electrons' plasma energy is 5.31 eV (4.9 along a, 5.3 along b and 5.7 along c). The plasmon is given for light polarised along c, where the crystal conducts best. That polarisation's ε₁ first rises through zero at 1.79 eV, but with an ε₂ of 18 that is too damped to count as a plasmon. The lowest zero that is sharp, or has little loss, is the plasmon at 15.83 eV.", "For light polarised along c, the ε₂ of the transitions between bands is already over 1 at 0.3 eV, the lowest energy that is looked at, so no onset is given. A clear window, in which it stays under 1 just above the plasmon, is looked for only where the plasmon lies under 5 eV.", "At 633 nm, by axis, ε is −3.0 + 20i along a, 4.8 + 24i along b and 1.7 + 19i along c. Depending on the polarisation, it reflects 57% along a, 54% along b and 51% along c, a contrast of 5 points by the unrounded values.", "The absorption of a small sphere of it in water has no strong, clear peak between 0.5 and 5 eV, but rises to 77 μm² per μm³ by 5 eV. The sphere's plasmon needs ε₁ near −3.5 and a small ε₂.", "From 1.24 eV to 3.09 eV, ε₁ is negative for one polarisation and positive for another, and that is the widest of several such stretches. But to count as hyperbolic it has to be larger in size than ε₂ in both, and no such range is 0.05 eV wide. Within that stretch it comes nearest at 1.58 eV, where ε is −5.7 + 25i along a, 5.3 + 23i along b and −3.8 + 20i along c.", "The remaining notes are on the crystal's structure and ground state.", "The crystal's relaxation moved far from the starting structure.", "The crystal lies 16 meV per atom above another structure of this formula, one from our own calculations in space group Cmmm."]}, "run_times": {"this_property": ["r²SCAN single point with independent-particle optics (6 atoms, 1,296 k-points, 112 bands, k·p interpolation between the k-points, spin-polarised): 9.1 min on 4 vCPUs (Intel Xeon)."]}}